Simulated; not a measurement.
{"what": "Modifying a surface, as before an etch: OH replaced by F, on 4H-SiC(0001), with one OH on each top Si atom", "coverage": "6 exchanges in the cell, which is 6.1 per nm², or 1/2 for each (1×1) cell of the unreconstructed face", "series": "The coverage changes, through 1, 3, 6, 9 and 12 in the cell.", "method": "Plane-wave PAW DFT in our DFT code, with a smooth cutoff centred on 570 eV, a Γ-centred 3×3 mesh, a dipole correction, and Gaussian smearing of 0.02 eV, extrapolated to zero. Slabs and gases were relaxed in r²SCAN+rVV10. RPBE, rev-vdW-DF2 and HSE06 are single points on the r²SCAN+rVV10 structures and lattice, and of those only rev-vdW-DF2 has dispersion. The cell keeps the untreated lattice, so a modified layer can be strained. Energies have no zero-point, thermal or spin–orbit terms, and none is a barrier. Each slab's energy had a search for lower electronic states, spin-polarised ones included (a lighter one in HSE06). Each gas is the lowest of a few shapes, in each functional's own lowest spin, which needn't be the measured ground state.", "starting_surface": "C₄₈H₂₄O₁₂Si₄₈, over 98.3 Å². The slab was cut from the bulk crystal, with 4 bilayers and an H-capped back. The lowest bilayer and its H are held. The best arrangements from annealing with the learned potential PET-MAD-S were at most 0.01 eV lower in DFT. The full, ordered layer is an idealised ending. It ends on a hexagonally stacked bilayer, which is one of this polytype's two sorts of terrace.", "search": "Basin hopping with short anneals, on the learned potentials PET-MAD-XS and PET-MAD-S (1.6), which have no spin, tried 7,949 structures, with the added atoms on the surface, in its bonds and beneath it. The lowest structures with other added elements were also tried here, first on a learned potential. The surface's own atoms could move, but none was added or lost beyond the exchange, which fixes only the net composition. A structure didn't count if a molecule had come off (but for a hydride that hydrogen bonds hold), if two like added atoms had bonded, if one lay among the held atoms, or if it stood over 6 Å above the starting top. Nor did one in which another OH had come apart, though that can be downhill by itself. DFT calculated 7 of them and relaxed 7, with PET-MAD-S choosing the optimiser's steps. The lowest in this cell needn't be the real surface's form, nor one that it can reach.", "known_errors": "This kind's check against measurements passed for structures, and missed for energies and levels. In r²SCAN+rVV10, 25 bond lengths of adatoms on metals, Si and Ge were off by a mean 1.3% (0.03 Å), and the commonest site was right in all 30 layers, though for I on Ni(100) the lowest structure was a rebuilt one, and not the measured overlayer. It overbound H, O, Cl and I on metals by a mean 12% of the bond to the free atom (0.41 eV in 14 cases, against a mark of 8%), and by 28% in the four with a halogen. On those 14, rev-vdW-DF2 erred by 12% and RPBE by 5%. They take the lowest calculated coverage, which can be below the measured one. In r²SCAN+rVV10, eight changes of a work function, ionisation energy or electron affinity were off by a mean 38% (0.51 eV, against a mark of 25%), and 11 of 12 measured signs were right. The largest error was 87% (2.6 eV), for O on diamond, where the search found a rebuilt layer that the real surface needn't have. No binding energy was checked on a semiconductor. Against nine measured enthalpies of reactions among main-group gases, the bare electronic energies were off by a mean 2% (0.16 eV) in r²SCAN+rVV10, 8% in RPBE, 5% in rev-vdW-DF2 and 2% in HSE06. Against four of tungsten's fluorides, which also lack spin–orbit coupling, r²SCAN+rVV10 overbound by a mean 7% (0.9 eV). Removal energies haven't been checked against measurements, and aren't etch rates. They can jump by several eV between coverages, with how well the hole heals. Of about 1,600 whose remaining atoms another calculation also reached, a fifth were over 10% lower with the rest in its lowest known form. RPBE's removal energies can be far below the others'. In one test each on Si, TiN and HfO₂, relaxing the slabs in RPBE at its own volume raised them by 1, 5 and 19% (up to 0.65 eV), which closed under a fifth of that difference. A second search, twice as hard and from another seed, ended over 0.05 eV a cell above or below the first in 3 of 78 plain overlayers, and in 33 of 76 rebuilt layers. Those 33 differed by a median 3% of the mean reaction energy (0.04 eV), and four by over 10%. On the same structures and one k-point, VASP differed from our DFT code by a mean 0.7% in both 173 reaction energies (0.01 eV) and 100 removal energies (0.03 eV).", "lowest_structure_in_r²SCAN+rVV10": "The added atoms lie on the surface, and break none of its back bonds.", "reaction_energies_eV (negative is downhill)": [{"reaction": "OH(surface) + HF(g) → F(surface) + H₂O(g)", "mean_from_the_starting_surface": {"r²SCAN+rVV10": -0.24, "RPBE": -0.35, "rev-vdW-DF2": -0.2, "HSE06": -0.27}, "methods_on_its_sign": "they agree", "mean_from_3_to_6_in_the_cell": {"r²SCAN+rVV10": -0.24, "RPBE": -0.35, "rev-vdW-DF2": -0.2, "HSE06": -0.27}}, {"reaction": "OH(surface) + 1/2 F₂(g) → F(surface) + 1/2 O₂(g) + 1/2 H₂(g)", "mean_from_the_starting_surface": {"r²SCAN+rVV10": -0.57, "RPBE": -0.69, "rev-vdW-DF2": -0.49, "HSE06": -0.56}, "methods_on_its_sign": "they agree"}], "taking_off_an_atom": {"about": "The energy to take one atom of the surface into the gas, alone or with ligands from within 5 Å. PET-MAD-S ranked up to 12 unlike atoms that have enough within that reach, mostly with only their own and the nearest others, and DFT relaxed what the easiest of those left behind. That had no further search, so each value is an upper bound on its reaction's energy in this cell. A lone atom was taken from a modified site. Bonds and moves are net changes, since a like atom can drop into the hole. Only these products were tried.", "from_this_surface": [{"leaves_as": "SiF(g)", "its_unpaired_electrons_in_r²SCAN+rVV10": 1, "energy_eV": {"r²SCAN+rVV10": 9.69, "RPBE": 8.36, "rev-vdW-DF2": 9.31, "HSE06": 9.51}, "methods_on_the_sign": "they agree", "bonds_cut": {"C–Si": 3}, "its_ligands": "It had 1 of its 1 ligand already. For this product no atom was tried with its neighbours' ligands, which could cost less.", "atoms_tried": 1, "largest_move_of_the_rest_Å": 0.2}, {"leaves_as": "SiF₄(g)", "its_unpaired_electrons_in_r²SCAN+rVV10": 0, "energy_eV": {"r²SCAN+rVV10": 9.61, "RPBE": 7.73, "rev-vdW-DF2": 9.02, "HSE06": 8.84}, "methods_on_the_sign": "they agree", "bonds_cut": {"C–Si": 3, "Si–O": 1, "Si–F": 4}, "net_bonds_gained_by_the_rest": {"Si–O": 1}, "its_ligands": "It had none of its 4 ligands, and took 4 from other atoms.", "atoms_tried": 1, "largest_move_of_the_rest_Å": 3.11}, {"leaves_as": "CF₄(g)", "its_unpaired_electrons_in_r²SCAN+rVV10": 0, "energy_eV": {"r²SCAN+rVV10": 16.84, "RPBE": 14.29, "rev-vdW-DF2": 15.75, "HSE06": 15.86}, "methods_on_the_sign": "they agree", "bonds_cut": {"C–Si": 4, "Si–F": 4}, "net_bonds_gained_by_the_rest": {"Si–Si": 3, "C–Si": -1}, "its_ligands": "It had none of its 4 ligands, and took 4 from other atoms.", "atoms_tried": 1, "largest_move_of_the_rest_Å": 0.98}], "from_the_starting_surface": [{"leaves_as": "Si(g)", "its_unpaired_electrons_in_r²SCAN+rVV10": 2, "energy_eV": {"r²SCAN+rVV10": 11.77, "RPBE": 10.73, "rev-vdW-DF2": 11.4, "HSE06": 11.65}, "methods_on_the_sign": "they agree", "bonds_cut": {"C–Si": 3, "Si–O": 1}, "net_bonds_gained_by_the_rest": {"C–O": 1}, "atoms_tried": 1, "largest_move_of_the_rest_Å": 1.56}]}, "the_modified_layer": {"about": "All in r²SCAN+rVV10, as means over each group. For the surface's own atoms, two numbers are the values before and after the modification. Bonds are judged by distance. A back bond joins two of the starting surface's atoms, other than H and terminal groups, and counts as broken once it's 25% longer or another atom has gone into it. ICOHP (more negative for a stronger covalent bond, and not a bond energy) and the bond order ICOBI come from our DFT code's own, still provisional projection, and compare only between bonds of the same elements. Bader's charges are left out where their basins are in doubt. Löwdin's depend on the projection, and show only trends.", "added_atoms": [{"atoms": "6 F, bonded to 1 Si", "height_over_those_Å": 1.59, "Bader_charge_e": -0.87, "Löwdin_charge_e": -0.46, "F–Si": {"length_Å": 1.594, "ICOHP_eV": -8.8, "ICOBI": 0.67}}], "lowest_and_highest_added_atom_over_the_starting_top_Å": [-0.49, -0.49], "mean_distance_to_the_nearest_like_added_atom_Å": {"F": 3.07}, "the_surface's_atoms": [{"atoms": "6 Si, bonded to 1 F of the added atoms", "rise_Å": -0.02, "Bader_charge_e": [3.03, 3.04], "change_of_Löwdin_charge_e": 0.09, "back_bonds_an_atom": {"before": 3.0, "kept": 3.0}, "kept_back_bonds": {"to": "C", "length_Å": [1.877, 1.871], "ICOHP_eV": [-7.24, -7.34], "ICOBI": [0.805, 0.811]}}], "broken_back_bonds_in_the_cell": 0}, "levels_eV": {"about": "The edges are the highest filled and lowest empty levels on the mesh, from the vacuum over the top face. The whole slab's are often states of its untreated back, so the upper half's take only levels with a third or more of their weight above about the starting slab's middle, and can jump by 1 eV or more as a level crosses that share. They are a thin slab's, which may be surface states, and aren't the bulk's ionisation energy or electron affinity.", "edges": {"r²SCAN+rVV10": {"before": {"whole_slab": [-5.78, -2.99], "upper_half": [-6.0, -2.99]}, "after": {"whole_slab": [-6.64, -3.88], "upper_half": [-6.88, -3.88]}}, "HSE06": {"before": {"whole_slab": [-6.28, -2.91], "upper_half": [-6.44, -2.91]}, "after": {"whole_slab": [-7.18, -3.83], "upper_half": [-7.35, -3.83]}}}, "rise_of_the_vacuum_level_over_the_held_atoms'_potential": {"r²SCAN+rVV10": 0.87, "RPBE": 0.84, "rev-vdW-DF2": 0.83, "HSE06": 0.91}}, "other_structures": {"others_that_r²SCAN+rVV10_relaxed_to_within_0.01_to_0.2_eV_a_cell": 6}, "structure": {"about": "Relaxed in r²SCAN+rVV10, in Cartesian Å, and without its 84 deepest atoms.", "cell": [[10.652, 0.0, 0.0], [-5.326, 9.225, 0.0], [0.0, 0.0, 31.0]], "added": ["F 2.70 7.66 12.84", "F -2.62 4.59 12.84", "F 5.37 3.05 12.84", "F -5.29 9.20 12.84", "F 2.70 1.52 12.84", "F 0.04 6.13 12.84"], "others": ["H 7.34 1.27 13.42", "H -3.31 7.42 13.42", "H 4.68 5.88 13.42", "H -0.65 2.79 13.42", "H 2.02 4.32 13.42", "H -0.65 8.93 13.41", "O 5.45 6.15 12.91", "O 5.45 0.00 12.91", "O 2.79 4.61 12.91", "O 8.12 1.54 12.91", "O -2.54 7.69 12.91", "O 0.13 3.08 12.91", "Si 0.01 9.22 11.28", "Si 5.33 6.14 11.28", "Si 2.67 4.60 11.28", "Si 8.00 1.53 11.28", "Si -2.66 7.68 11.28", "Si 0.01 3.07 11.28", "Si -2.66 4.61 11.24", "Si 2.67 7.68 11.24", "Si 0.00 6.15 11.24", "Si 2.67 1.53 11.24", "Si 5.33 3.07 11.24", "Si -5.32 9.22 11.24", "C 1.78 9.22 10.66", "C 4.44 4.61 10.66", "C 7.10 6.15 10.66", "C 9.76 1.53 10.66", "C 1.78 3.07 10.66", "C -0.89 7.68 10.66", "C 1.78 6.14 10.65", "C 4.44 1.53 10.65", "C -0.88 4.61 10.65", "C 4.44 7.68 10.65", "C -3.55 9.22 10.65", "C 7.10 3.07 10.65"]}, "run_times": ["r²SCAN+rVV10 relaxation of the starting surface in our DFT code, with other functionals' single points (132 atoms): 1,287 s on 16 vCPUs (Intel Xeon).", "r²SCAN+rVV10 relaxations of a gas in our DFT code, with other functionals' single points, 9 runs (1 to 5 atoms): 29 to 1,851 s each on 8 vCPUs (AMD EPYC).", "r²SCAN+rVV10 relaxations with the treatment undone, in our DFT code (132 atoms): 1,161 s on 16 vCPUs (AMD EPYC).", "r²SCAN+rVV10 relaxations of the surfaces that products leave behind, in our DFT code, with other functionals' single points, 2 runs (121 to 131 atoms): 4,160 to 7,985 s each on 16 vCPUs (Intel Xeon, Intel Xeon Platinum 8488C).", "HSE06 single points in our DFT code, from r²SCAN+rVV10's states, 2 runs (124 to 132 atoms): 1,256 to 3,691 s each on 32 vCPUs (Intel Xeon).", "basin hopping on the learned potentials PET-MAD-XS and PET-MAD-S (1.6), 2 runs (126 atoms): 1,355 to 3,179 s each on 16 vCPUs (AMD EPYC, Intel Xeon).", "r²SCAN+rVV10 relaxations of a coverage's candidates in our DFT code, with other functionals' single points (126 atoms): 1,488 s on 16 vCPUs (AMD EPYC).", "relaxations with a learned potential, and not DFT (126 atoms): 1 s on one shared H100."]}